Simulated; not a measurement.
{"formula": "Mg7Si4O14(OH)2", "space_group": "C2", "property": "the elastic constants, and the bulk, shear and Young's moduli", "method": {"name": "small strains, starting from the crystal as relaxed in vdW-DF3-opt2", "program": "VASP 6.6.1", "run_in": "vdW-DF3-opt2", "as_run": ["VASP strained the relaxed crystal, in vdW-DF3-opt2."], "by_quantity": ["elastic constant C₁₁, elastic constant C₁₂, elastic constant C₁₃, elastic constant C₃₃, elastic constant C₄₄, elastic constant C₆₆: vdW-DF3-opt2; in the model cell's axes, which needn't be the real crystal's"], "in_general": "The cell is strained slightly along each independent direction, its atoms are relaxed, and the elastic constants are read from the stresses, in the ground state's own method and magnetic order. The moduli are Hill's means for a dense polycrystal at 0 K. They say how a perfect crystal gives at first, and nothing of when it yields or breaks. Our DFT code, VASP or ABINIT gives the forces and stresses, and our own scripts fit the constants to them. Outside our DFT code they also relax the atoms, and they correct VASP's stress for its cutoff.", "caveats": ["Real hydrous wadsleyite has its Mg vacancies mostly on one site, at random, with H on the O beside them. This is an ordered model of it."]}, "notes": ["VASP strained the relaxed crystal, in vdW-DF3-opt2."], "structure": {"cell": {"a": 10.232, "b": 11.645, "c": 5.69, "beta": 126.48}, "sites": [["Mg", "2a", 0, 0, 0], ["Mg", "2a", 0, 0.2674, 0], ["Mg", "2b", 0, -0.0085, 0.5], ["Mg", "4c", 0.2214, 0.6333, 0.9803], ["Mg", "4c", 0.2278, 0.3773, -0.0515], ["H", "4c", 0.069, 0.1691, 0.4145], ["Si", "4c", 0.137, 0.5041, 0.3814], ["Si", "4c", 0.1339, 0.7604, 0.3889], ["O", "4c", 0.0105, 0.3985, 0.2518], ["O", "4c", 0.0035, 0.8684, 0.2516], ["O", "4c", 0.0175, 0.1283, 0.7668], ["O", "4c", 0.0333, 0.6319, 0.2857], ["O", "4c", 0.2491, 0.506, 0.2586], ["O", "4c", 0.2515, 0.5083, 0.7443], ["O", "4c", 0.243, 0.753, 0.2668], ["O", "4c", 0.2474, 0.7589, 0.7509]], "relaxed_in": "vdW-DF3-opt2", "starting_structure": "a guess, made by putting two H in place of one Mg in eight in wadsleyite from the Crystallography Open Database"}, "values": {"bulk_modulus_in_GPa": 140, "shear_modulus_in_GPa": 91, "Young's_modulus_in_GPa": 224}, "notes_on_the_results": {"notes": ["Elastic constants in GPa (atoms relaxed under strains of about 1%, x along a and y in the plane of a and b): C₁₁ = 254, C₁₂ = 65.2, C₁₃ = 86.1, C₂₂ = 285, C₂₃ = 71.7, C₃₃ = 276, C₄₄ = 87.7, C₅₅ = 91.2, C₆₆ = 83.0, C₁₅ = −20.4, C₂₅ = 12.2, C₃₅ = −12.4, C₄₆ = 2.5.", "A polycrystal, by Hill's mean: bulk modulus 140 GPa, shear modulus 90.9 GPa, Young's modulus 224 GPa, Poisson's ratio 0.23."]}, "run_times": {"this_calculation": ["The learned potential PET-OMat, finite-difference Hessian to precondition DFT's relaxation, 9 runs (29 atoms): 24 to 39 s each on 4 vCPUs (AMD EPYC), summing to 4.7 min.", "VASP, vdW-DF3-opt2 relaxation in a fixed cell for the elastic constants, 9 runs (29 atoms, 72 k-points): from 3.6 min (2 steps) to 16 min (4 steps) on 32 vCPUs, summing to 73 min.", "Together these used 39 vCPU-hours."]}}